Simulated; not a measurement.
{"formula": "Sr2CeZrO6", "space_group": "P2_1/c", "property": "Bader charges", "method": {"name": "r²SCAN, with Bader's analysis of the density", "program": "our DFT code", "known_error": "In our tests on over 100 crystals, our DFT code's and VASP's mean charges of an element differed by 0.01 e in the median, and by about 0.3 e at most, in perchlorates, where our DFT code's match a calculation with all the electrons."}, "notes": ["A Bader charge is not an oxidation state: in a salt it's usually smaller, and in an alloy it also counts how the atoms share the space.", "Our own script averages the atoms' charges, and gives any maximum of the density on a bond between two like atoms of a non-metal or metalloid to those atoms.", "The remaining notes are on the crystal's structure and ground state.", "The gap in r²SCAN is typically 20 to 30% too narrow, by our tests."], "values": {"mean_charges_e": {"Sr": 1.61, "Ce": 2.32, "Zr": 2.64, "O": -1.37}, "mean_basin_volumes_Å3": {"Sr": 16.8, "Ce": 15.4, "Zr": 10.1, "O": 15.0}}, "structure": {"cell": {"a": 5.901, "b": 6.015, "c": 10.251, "beta": 124.98}, "sites": [["Sr", "4e", 0.2606, 0.0423, 0.7496], ["Ce", "2a", 0, 0, 0], ["Zr", "2d", 0.5, 0, 0.5], ["O", "4e", 0.165, 0.0329, 0.2587], ["O", "4e", 0.2636, 0.6993, 0.0488], ["O", "4e", 0.3543, 0.2146, 0.0515]], "relaxed_in": "r²SCAN", "starting_structure": "a calculated one from the Alexandria database"}, "ground_state": {"method": "r²SCAN", "program": "our DFT code", "energy_above_hull_meV_per_atom": 23, "magnetic_order": "none"}, "run_times": {"this_property": ["Our DFT code, r²SCAN single point with Bader charges (20 atoms, 140 k-points): 20 s on 16 vCPUs (Intel Xeon)."]}}